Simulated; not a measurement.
{"material": "amorphous Ti₀.₆La₀.₄O₁.₈ on GaN", "family": "amorphous insulators on GaN and silicon carbide", "design": {"channel": "GaN", "host": "Ti", "guest": "La", "share": 0.4, "nitrogen": 0}, "what": "one cell of amorphous Ti₀.₆La₀.₄O₁.₈", "formula": "La14Ti21O63", "method": "Quenched from the melt with the learned potential PET-MAD, which also gave the vibrations, and relaxed with its cell in r²SCAN (our DFT code). The gap with vibrations is from one snapshot, so its difference from the gap at rest is noisy. A gap is at Γ. It passes over one filled level for every 20 anions, and up to as many empty ones that are spread over fewer than ten atoms. The optical permittivity is from r²SCAN in VASP.", "check_against_measurements": {"summary": "Barriers for holes were compared with 18 photoemission values from three groups, mostly of simple oxides on GaN. A change of insulator within one group's values was 0.63 eV off, against 1.03 eV for predicting no change, but among the metal oxides alone it was hardly better than predicting no change. Barriers for electrons failed the same check (1.6 eV off, no better than no change), and oxynitrides, the interface's own dipole and the other properties are unchecked.", "properties": {"barrier for holes": {"bar": "missed, with an error in a change of 0.63 eV, where 0.5 was allowed and predicting no change gives 1.03", "least_change_taken_as_resolved": "0.65 eV"}}, "failed": {"barrier for electrons": "an error in a change of 1.63 eV, against a bar of 0.50 and 1.60 for predicting no change"}}, "known_limit": "Against 12 measured cases on GaN and SiC, ten of this method's conduction edges were within about 0.8 eV, as often high as low. MgO's was about 3 eV too low, and that of an oxide of Al and Ti 1.5 eV too high. So a change in the barrier for electrons between insulators was no better than predicting none.", "caveats": ["By our own rule, a cell is partly crystallised if its cations' strongest Bragg peak is over half a perfect crystal's. Glassy ones have 0.15 to 0.4 of it, and some lie between.", "The hybrid's gaps of these glasses can miss those of real films by about 2 eV either way. Silica's is 9.9 eV against a measured 8.9 (Afanas'ev and Stesmans, 2000), and MgO's barriers on GaN are 2.3 eV for holes and 0.1 for electrons, against a measured 1.2 and 2.8 (Supardan and colleagues, 2019)."], "quench_ps": 13.8, "partly_crystallised": false, "density_g_cm3": 4.63, "optical_permittivity_zz": 4.334, "gap_ev": {"r2scan": 3.789, "hse06": 5.008, "dielectric_dependent_pbe0": 5.589, "dielectric_dependent_pbe0_with_vibrations": 5.03}, "cations": {"La": {"anions_around": 7.571, "median_bond_angstrom": 2.507}, "Ti": {"anions_around": 5.095, "median_bond_angstrom": 1.888}}, "largest_force_left_ev_angstrom": 0.038, "structure_from_learned_potential": {"lattice_angstrom": [[11.258, 0.0, 0.0], [0.0, 11.258, 0.0], [0.0, 0.0, 11.258]], "sites_fractional": [["O", 0.8606, 0.5318, 0.9832], ["La", 0.175, 0.3526, 0.7554], ["La", 0.6264, 0.0984, 0.0525], ["O", 0.2073, 0.9346, 0.6176], ["Ti", 0.6747, 0.1104, 0.7281], ["Ti", 0.2045, 0.0966, 0.5849], ["O", 0.7131, 0.2501, 0.4484], ["O", 0.0694, 0.6788, 0.6721], ["Ti", 0.2754, 0.1517, 0.0484], ["O", 0.8138, 0.8667, 0.4081], ["O", 0.6065, 0.5934, 0.4797], ["O", 0.6014, 0.7873, 0.3465], ["O", 0.2125, 0.1261, 0.428], ["O", 0.925, 0.3036, 0.1641], ["Ti", 0.8065, 0.2829, 0.2878], ["Ti", 0.5811, 0.1631, 0.4373], ["O", 0.829, 0.1787, 0.9709], ["O", 0.0877, 0.118, 0.04], ["O", 0.6221, 0.0129, 0.8481], ["La", 0.9731, 0.8606, 0.6319], ["O", 0.1914, 0.8678, 0.2512], ["Ti", 0.7216, 0.6912, 0.7578], ["O", 0.2733, 0.263, 0.9282], ["O", 0.4018, 0.4528, 0.0442], ["O", 0.2906, 0.0077, 0.9774], ["O", 0.4859, 0.9407, 0.1597], ["O", 0.4608, 0.2324, 0.3464], ["O", 0.0107, 0.3567, 0.9314], ["O", 0.8585, 0.1169, 0.3198], ["Ti", 0.4656, 0.2703, 0.6848], ["O", 0.4032, 0.755, 0.2454], ["Ti", 0.3001, 0.2024, 0.315], ["O", 0.6761, 0.2304, 0.2057], ["Ti", 0.3536, 0.9163, 0.2703], ["O", 0.7748, 0.2465, 0.7045], ["O", 0.7764, 0.0154, 0.6399], ["O", 0.0147, 0.4349, 0.6381], ["Ti", 0.0551, 0.8877, 0.3537], ["La", 0.5488, 0.3999, 0.2079], ["O", 0.0825, 0.1673, 0.6579], ["O", 0.1248, 0.514, 0.1175], ["Ti", 0.4954, 0.6539, 0.3695], ["La", 0.1054, 0.9033, 0.0389], ["O", 0.5698, 0.7342, 0.7572], ["Ti", 0.0308, 0.568, 0.5557], ["Ti", 0.2809, 0.4944, 0.4543], ["O", 0.5746, 0.6056, 0.2274], ["La", 0.7434, 0.4317, 0.5461], ["O", 0.2481, 0.3473, 0.407], ["O", 0.7432, 0.4376, 0.3067], ["Ti", 0.0373, 0.5245, 0.9883], ["Ti", 0.8444, 0.6912, 0.0145], ["O", 0.4407, 0.2011, 0.0583], ["O", 0.4041, 0.3947, 0.7906], ["O", 0.1332, 0.5487, 0.4199], ["O", 0.4527, 0.9079, 0.6534], ["Ti", 0.4414, 0.3319, 0.9482], ["La", 0.0786, 0.3902, 0.2844], ["O", 0.5286, 0.3764, 0.586], ["Ti", 0.3374, 0.8413, 0.5761], ["O", 0.5091, 0.745, 0.0263], ["O", 0.2779, 0.4869, 0.6145], ["Ti", 0.8045, 0.9691, 0.2851], ["O", 0.803, 0.7636, 0.8788], ["La", 0.7613, 0.3686, 0.8778], ["O", 0.928, 0.3254, 0.4098], ["Ti", 0.9694, 0.227, 0.0267], ["La", 0.6355, 0.8827, 0.534], ["O", 0.7496, 0.7212, 0.1376], ["La", 0.9085, 0.162, 0.5324], ["La", 0.4628, 0.5693, 0.6755], ["La", 0.4353, 0.8714, 0.8737], ["O", 0.0356, 0.7631, 0.4431], ["O", 0.0784, 0.8498, 0.8288], ["O", 0.3074, 0.0696, 0.2149], ["O", 0.3106, 0.74, 0.7312], ["La", 0.3232, 0.6272, 0.1049], ["O", 0.7834, 0.7577, 0.6298], ["O", 0.5592, 0.2337, 0.8129], ["Ti", 0.1691, 0.7192, 0.8121], ["O", 0.6383, 0.03, 0.383], ["O", 0.5576, 0.1292, 0.6023], ["O", 0.2251, 0.2709, 0.1878], ["O", 0.7037, 0.5276, 0.7399], ["La", 0.7768, 0.6573, 0.3333], ["O", 0.379, 0.9221, 0.4283], ["O", 0.3892, 0.5227, 0.329], ["O", 0.0046, 0.6995, 0.0301], ["O", 0.252, 0.7576, 0.9608], ["O", 0.8839, 0.5749, 0.4939], ["O", 0.7068, 0.9382, 0.1583], ["O", 0.3173, 0.199, 0.6536], ["Ti", 0.5738, 0.7989, 0.165], ["O", 0.6039, 0.3587, 0.0013], ["O", 0.1423, 0.5558, 0.87], ["O", 0.3843, 0.6883, 0.5045], ["O", 0.0264, 0.9955, 0.4755], ["O", 0.9551, 0.9081, 0.2225]]}, "structure_after_r2scan": {"lattice_angstrom": [[11.155, -0.109, 0.287], [-0.109, 11.732, -0.115], [0.287, -0.115, 10.857]], "sites_fractional": [["O", 0.863, 0.5297, 0.9822], ["La", 0.1777, 0.3519, 0.7602], ["La", 0.6234, 0.0996, 0.0565], ["O", 0.2023, 0.9367, 0.6255], ["Ti", 0.6667, 0.1218, 0.723], ["Ti", 0.2034, 0.0946, 0.6008], ["O", 0.7234, 0.2378, 0.4535], ["O", 0.0605, 0.6767, 0.6812], ["Ti", 0.2758, 0.1522, 0.047], ["O", 0.8177, 0.885, 0.4023], ["O", 0.6101, 0.5876, 0.4715], ["O", 0.6142, 0.7831, 0.3448], ["O", 0.1944, 0.1239, 0.4396], ["O", 0.9256, 0.3021, 0.1606], ["Ti", 0.8059, 0.28, 0.2906], ["Ti", 0.5886, 0.1628, 0.4076], ["O", 0.8268, 0.1852, 0.9645], ["O", 0.0842, 0.1183, 0.0324], ["O", 0.6105, 0.0287, 0.8508], ["La", 0.97, 0.8547, 0.65], ["O", 0.1898, 0.8708, 0.2586], ["Ti", 0.7177, 0.6888, 0.7417], ["O", 0.2783, 0.2607, 0.9281], ["O", 0.4027, 0.4468, 0.0522], ["O", 0.2925, 0.0107, 0.9732], ["O", 0.4865, 0.9332, 0.1415], ["O", 0.4481, 0.2306, 0.3587], ["O", 0.0173, 0.3587, 0.9319], ["O", 0.8632, 0.1141, 0.2989], ["Ti", 0.4661, 0.275, 0.6747], ["O", 0.4093, 0.7617, 0.2493], ["Ti", 0.2919, 0.1928, 0.322], ["O", 0.6562, 0.2211, 0.2363], ["Ti", 0.3538, 0.9158, 0.2696], ["O", 0.7783, 0.2465, 0.6991], ["O", 0.7703, 0.0217, 0.6378], ["O", 0.0102, 0.4319, 0.6568], ["Ti", 0.0412, 0.8857, 0.3543], ["La", 0.5488, 0.4054, 0.215], ["O", 0.0777, 0.1621, 0.6752], ["O", 0.1236, 0.5208, 0.1242], ["Ti", 0.5058, 0.6568, 0.3694], ["La", 0.1103, 0.9095, 0.0413], ["O", 0.5684, 0.7385, 0.7477], ["Ti", 0.0294, 0.5577, 0.5721], ["Ti", 0.2728, 0.4806, 0.4555], ["O", 0.5601, 0.6077, 0.2095], ["La", 0.7409, 0.4241, 0.5384], ["O", 0.2354, 0.3386, 0.4127], ["O", 0.7443, 0.4258, 0.3058], ["Ti", 0.0414, 0.5253, 0.9896], ["Ti", 0.8481, 0.6843, 0.0059], ["O", 0.4402, 0.2021, 0.0574], ["O", 0.4045, 0.396, 0.7888], ["O", 0.1292, 0.5409, 0.4234], ["O", 0.4479, 0.9223, 0.6668], ["Ti", 0.4441, 0.3304, 0.9473], ["La", 0.0805, 0.3857, 0.2782], ["O", 0.5244, 0.3811, 0.572], ["Ti", 0.3382, 0.8494, 0.5862], ["O", 0.5246, 0.7402, 0.0176], ["O", 0.2729, 0.4965, 0.6196], ["Ti", 0.805, 0.9728, 0.2696], ["O", 0.8092, 0.7517, 0.8619], ["La", 0.7673, 0.3713, 0.874], ["O", 0.9265, 0.3198, 0.4096], ["Ti", 0.9706, 0.2257, 0.0174], ["La", 0.628, 0.8956, 0.5349], ["O", 0.7629, 0.7186, 0.144], ["La", 0.9144, 0.1554, 0.5319], ["La", 0.4631, 0.5719, 0.6702], ["La", 0.4376, 0.8754, 0.8859], ["O", 0.0099, 0.7575, 0.4307], ["O", 0.0799, 0.8473, 0.8372], ["O", 0.3109, 0.0661, 0.218], ["O", 0.3044, 0.7452, 0.731], ["La", 0.3386, 0.6261, 0.1093], ["O", 0.7785, 0.7585, 0.6047], ["O", 0.5588, 0.246, 0.8082], ["Ti", 0.1677, 0.7177, 0.8247], ["O", 0.6349, 0.0243, 0.367], ["O", 0.5578, 0.1386, 0.5928], ["O", 0.2198, 0.2559, 0.1897], ["O", 0.6936, 0.5321, 0.7365], ["La", 0.8046, 0.6847, 0.3623], ["O", 0.381, 0.9298, 0.4309], ["O", 0.3872, 0.5274, 0.3402], ["O", 0.0096, 0.693, 0.0157], ["O", 0.2553, 0.7585, 0.9713], ["O", 0.8859, 0.564, 0.5046], ["O", 0.7114, 0.9337, 0.1391], ["O", 0.3159, 0.2036, 0.6535], ["Ti", 0.5833, 0.7974, 0.1584], ["O", 0.6093, 0.355, 0.0092], ["O", 0.1553, 0.5536, 0.8692], ["O", 0.4099, 0.7139, 0.5118], ["O", 0.0196, 0.9816, 0.4878], ["O", 0.959, 0.9082, 0.2094]]}, "run_times": ["r²SCAN and HSE06 on the channel's crystal in our DFT code (4 atoms): 11 s on 16 vCPUs (Intel Xeon).", "melt, quench and vibrations of the glass with PET-MAD, 6 runs (98 atoms): 758 to 932 s each on 4 vCPUs (Intel Xeon).", "r²SCAN relaxation of the glass in our DFT code, 6 runs (98 atoms): 260 to 879 s each on 16 vCPUs (AMD EPYC, Intel Xeon).", "levels of the glass in our DFT code, once with HSE06 and twice with dielectric-dependent PBE0, 6 runs (98 atoms): 252 to 942 s each on 16 vCPUs (AMD EPYC, Intel Xeon).", "melt and quench of the insulator on the channel with PET-MAD, 10 runs (275 atoms): 605 to 1,850 s each on 16 vCPUs (AMD EPYC, Intel Xeon).", "r²SCAN relaxation of the stack in our DFT code, 10 runs (365 atoms): 373 to 986 s each on 16 vCPUs (AMD EPYC, Intel Xeon)."]}